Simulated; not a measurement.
{"formula": "Zr3Rh2PdZnAl2", "space_group": "Amm2", "property": "plasma frequency and Fermi velocity", "method": {"name": "r²SCAN", "program": "The DFT code and BoltzTraP2 26.3.1", "known_error": "In our tests on 28 metals, its plasma frequencies missed the measured ones by 13% in the median and were mostly too high, most of all in the magnets Fe and FeSn, at 1.7 and 2.6 times the measured."}, "notes": ["BoltzTraP2 interpolated the bands from 228 irreducible k-points. The sums over the Fermi surface are at 300 K, without spin–orbit coupling. The plasma frequency is Drude's, unscreened. All electrons are taken to have one mean free path λ, which isn't calculated. Correlations that make electrons heavier are left out."], "values": {"plasma_frequency_eV": 3.2, "rms_fermi_velocity_1e5_m_per_s": 3.75, "resistivity_times_mean_free_path_1e-16_ohm_m2": 19.6, "lowest_plasma_frequency_eV": 2.14, "highest_plasma_frequency_eV": 4.49, "resistivity_times_mean_free_path_along_best_axis_1e-16_ohm_m2": 10.6, "resistivity_times_mean_free_path_along_worst_axis_1e-16_ohm_m2": 40.0}, "structure": {"cell": {"a": 3.43, "b": 12.399, "c": 7.259}, "sites": [["Zr", "2a", 0, 0, 0], ["Zr", "4d", 0, 0.2015, 0.3811], ["Rh", "4e", 0.5, 0.1705, 0.0828], ["Pd", "2a", 0, 0, 0.5871], ["Zn", "2b", 0.5, 0, 0.3179], ["Al", "4e", 0.5, 0.1283, 0.7195]], "relaxed_in": "r²SCAN", "starting_structure": "a calculated one from the Open Quantum Materials Database"}, "ground_state": {"method": "r²SCAN", "program": "dft", "energy_above_hull_meV_per_atom": 1, "magnetic_order": "none"}, "notes_on_the_results": {"notes": ["The plasma frequency is 4.49 eV along a, 2.45 along c and 2.14 along b, with a root mean square of 3.20. On their own k-mesh, these sums have 0.48 states per eV and atom at the Fermi level.", "The resistivity times λ is 10.6 × 10⁻¹⁶ Ω m² along a, 29.5 along c and 40.0 along b, with a harmonic mean of 19.6."]}, "run_times": {"this_property": ["r²SCAN single point with band energies (9 atoms, 288 k-points, bands at 92 k-points): 29 s on 4 vCPUs (AMD EPYC).", "r²SCAN single point with band energies, 2 runs (9 atoms, 288 k-points): 12 s (bands at 228 k-points) and 21 s (bands at 320 k-points) on 16 vCPUs (AMD EPYC).", "BoltzTraP2, band interpolation and Boltzmann transport, 2 runs (9 atoms, 6 bands): 4 s (92 irreducible k-points) and 4 s (228 irreducible k-points) on 4 vCPUs (AMD EPYC).", "Together these used 11 vCPU-minutes."]}}